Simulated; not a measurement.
{"formula": "TiRuPdAl", "space_group": "P4mm", "property": "relaxed structure and formation energy", "method": {"name": "r²SCAN", "program": "dft", "known_error": "On alloys and other crystals with few anions or none in our tests, it missed measured formation enthalpies by 0.05 eV per atom and volumes by 1.5% on average. Its competing phases and elements may have used any of our builds. Put on one zero, their energies agreed within 0.13 meV per atom in nine of ten, but about one magnetic run in fifty ended in another state."}, "notes": ["A learned potential took the relaxation's first steps, and DFT finished it. No distortion of lower symmetry was looked for, except any that an order of spins or orbitals brings, so the crystal may be unstable against one.", "The hull is built from a list of measured and predicted phases of these elements, in the same method. Most of those were relaxed by a learned potential and then loosely by DFT, which in a few left the potential's cell as it was.", "In our tests the cohesive energies of 22 transition metals missed by 0.4 eV per atom on average, and a compound carries its elements' errors in proportion.", "The states at the Fermi level are averaged over about 0.1 eV.", "Our list of phases has no other structure of this formula, so none was compared."], "values": {"formation_energy_eV_per_atom": -0.806, "energy_above_hull_meV_per_atom": 77, "cohesive_energy_eV_per_atom": 5.47, "band_gap_eV": 0.0, "states_at_fermi_level_per_eV_per_atom": 0.47, "unenhanced_sommerfeld_coefficient_mJ_per_K2_per_mol_of_atoms": 1.12, "density_g_per_cm3": 8.15, "volume_Å3_per_atom": 14.38, "magnetic_order": "none", "dimensions_of_bonding": 3, "is_polar": true, "nearest_neighbours_Å": {"Ti–Ru": 2.6, "Pd–Al": 2.63}, "neighbours": {"Ti": "4 Ru at 2.60 Å, 4 Pd at 2.72 Å, 2 Al at 2.87 and 3.04 Å and 4 Ti at 3.12 Å", "Ru": "4 Ti at 2.60 Å, 4 Al at 2.67 Å, 2 Pd at 2.94 and 2.97 Å and 4 Ru at 3.12 Å", "Pd": "4 Al at 2.63 Å, 4 Ti at 2.72 Å, 2 Ru at 2.94 and 2.97 Å and 4 Pd at 3.12 Å", "Al": "4 Pd at 2.63 Å, 4 Ru at 2.67 Å, 2 Ti at 2.87 and 3.04 Å and 4 Al at 3.12 Å"}, "lowest_mixture_of_other_formulas": [{"formula": "PdAl", "space_group": "P2_13", "share_of_atoms": 0.5, "formation_energy_eV_per_atom": -0.926, "structure_is_from": "the Materials Project"}, {"formula": "TiRu", "space_group": "Pm-3m", "share_of_atoms": 0.5, "formation_energy_eV_per_atom": -0.839, "structure_is_from": "the Materials Project"}], "energy_above_that_mixture_meV_per_atom": 77}, "structure": {"cell": {"a": 3.12, "c": 5.911}, "sites": [["Ti", "1a", 0, 0, 0], ["Ru", "1b", 0.5, 0.5, 0.2322], ["Pd", "1b", 0.5, 0.5, 0.7294], ["Al", "1a", 0, 0, 0.4857]], "relaxed_in": "r²SCAN", "before_relaxation": {"source": "a calculated one from the Alexandria database", "space_group": "P4mm", "cell": {"a": 3.141, "c": 5.944}, "sites": [["Ti", "1a", 0, 0, 0], ["Ru", "1b", 0.5, 0.5, 0.2329], ["Pd", "1b", 0.5, 0.5, 0.729], ["Al", "1a", 0, 0, 0.4869]]}}, "notes_on_the_results": {"notes": ["The formation energy is relative to ω-Ti (lower in r²SCAN than its usual form), hcp Ru, fcc Pd (ferromagnetic in r²SCAN, unlike the real metal; the moments lower that metal by about 10 meV per Pd atom) and fcc Al.", "No lower state came from starting with parallel or opposed spins."]}, "run_times": {"relaxation_and_ground_state": ["The learned potential PET-MAD, first guess at the structure, which DFT may not use (4 atoms): 13 s on 4 vCPUs (AMD EPYC).", "r²SCAN single point, 9 runs: from 9 s (4 atoms, 144 k-points, spin-polarised) to 29 s (8 atoms, 256 k-points, spin-polarised, light settings) on 4 vCPUs (Intel Xeon), summing to 2.6 min.", "r²SCAN relaxation (4 atoms, 648 k-points, 6 steps): 25 s on 4 vCPUs (Intel Xeon).", "r²SCAN relaxation (4 atoms, 3,584 k-points, 5 steps): 14 s on 16 vCPUs (Intel Xeon).", "r²SCAN single point with band energies (4 atoms, 810 k-points, bands at 337 k-points): 25 s on 4 vCPUs (Intel Xeon).", "Together these used 18 vCPU-minutes."]}}